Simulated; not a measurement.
{"formula": "MgPtPuO6", "space_group": "P-31c", "property": "orbital make-up of the electronic states", "method": {"name": "r²SCAN, with Löwdin's projections of the states", "program": "our DFT code", "known_error": "In our tests on 61 crystals, our DFT code and VASP agreed within 0.05 eV on a centre and 1 point on a share nine times in ten, but another choice of orbitals often changes a share by 10 to 60% of itself, and typically moves a centre by 0.1 eV, or by 0.3 for an early metal's d and 0.7 for a metal's p."}, "notes": ["Our DFT code projects the states on free atoms' orbitals, made orthogonal by Löwdin's method, and our own script averages over energy, so counts and shares are approximate.", "A shell's centre is the mean energy of the middle 80% of its filled states, over all its element's atoms, and its marks are the means around their 10% and 90% points. Its count includes its share of the bonds, so a formally empty shell has one too.", "What a shell has below the lowest energy that is counted, as in the 2s bands of N, O and F, is left out, so its count can be short.", "Energies are from the valence-band top, and states are counted down to −12 eV. A shell may have gaps between its marks, so its centre is a mean and needn't be a level. Weight in a distant band can pull a mark far out, and the centre too.", "In reality the 5f states of Pu are much changed by spin–orbit coupling and by correlation, which are left out, so their figures are only a rough guide.", "The shares of the highest filled and the lowest empty state are means over any states that are degenerate with them. Those within 0.3 eV can differ, since a flatter band nearby can outweigh that state.", "The rest of the states lies in shells that aren't named, such as most elements' outer s, or in no orbital, as between the atoms. Most metals' empty p shells aren't projected on, so their neighbours' counts and shares take in part of that weight.", "The d shell of Pu is wide enough to take in part of the neighbours' states, so its weight in the filled states can be too high.", "These states are calculated without spin–orbit coupling, which would split Pt 5d, and could mix or swap the make-up of the band edges.", "The remaining notes are on the crystal's structure and ground state.", "A partly filled 5f shell has several states in r²SCAN, and a calculation can end in one that is up to 0.1 eV per atom above the lowest, with another gap and another ranking of the magnetic orders.", "r²SCAN puts the filled 5f levels of plutonium too high and the empty ones too low, so the real gap may be much wider than r²SCAN's, as it was by 1.5 to 2 eV in our tests of three dioxides.", "The ground state's two gaps alone don't show whether spin–orbit coupling has inverted the bands.", "With spin–orbit coupling a gap in r²SCAN is usually too narrow, unless the bands are inverted, so it needn't be nearer the real one than the gap without.", "r²SCAN can choose the wrong magnetic order, or give one to a crystal that really has none."], "caution": "The crystal's structure or ground state is in some doubt; see the notes after the results.", "structure": {"cell": {"a": 5.202, "c": 9.153}, "sites": [["Mg", "2b", 0, 0, 0], ["Pt", "2c", "1/3", "2/3", 0.25], ["Pu", "2d", "2/3", "1/3", 0.25], ["O", "12i", 0.011, 0.3443, 0.1293]], "relaxed_in": "r²SCAN", "starting_structure": "a calculated one from the Alexandria database"}, "values": {"filled_shells": {"Pt 5d": {"electrons_per_atom": 7.5, "centre_eV": -4.37, "lower_mark_eV": -6.6, "upper_mark_eV": -0.8}, "Pu 6d": {"electrons_per_atom": 1.5, "centre_eV": -4.61, "lower_mark_eV": -6.6, "upper_mark_eV": -2.0}, "Pu 5f": {"electrons_per_atom": 4.8, "centre_eV": -1.85, "lower_mark_eV": -4.1, "upper_mark_eV": -0.2}, "O 2p": {"electrons_per_atom": 4.7, "centre_eV": -3.39, "lower_mark_eV": -6.2, "upper_mark_eV": -1.1}}, "shares_within_0.3_eV_of_the_valence_band_top_percent": {"Pu 5f": 62, "O 2p": 26, "Pt 5d": 8, "Pu 6d": 1, "the rest": 2}, "shares_within_0.3_eV_of_the_conduction_band_bottom_percent": {"Pu 5f": 76, "O 2p": 19, "Pt 5d": 3, "the rest": 2}, "shares_of_the_highest_filled_state_percent": {"Pu 5f": 52, "O 2p": 25, "Pt 5d": 17, "Pu 6d": 2, "the rest": 4}, "shares_of_the_lowest_empty_state_percent": {"Pu 5f": 75, "O 2p": 19, "Pt 5d": 3, "the rest": 3}}, "ground_state": {"method": "r²SCAN", "program": "our DFT code", "energy_above_hull_meV_per_atom": 80, "magnetic_order": "antiferromagnetic"}, "notes_on_the_results": {"notes": ["The remaining notes are on the crystal's structure and ground state.", "The ground state's moments on plutonium are the spins alone, without the orbital moments that spin–orbit coupling brings. The real moments on plutonium, and their order, may be quite different, or they may vanish."]}, "run_times": {"this_property": ["Our DFT code, r²SCAN single point with density of states (18 atoms, 196 k-points, 864-point k-mesh for the density of states, spin-polarised): 2.1 min on 16 vCPUs (Intel Xeon)."]}}